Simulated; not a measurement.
{"formula": "Mn2SiB2", "space_group": "Cmmm", "property": "magnetic ordering temperature, exchange couplings and magnons", "method": {"name": "r²SCAN linear response, with a classical Monte Carlo", "program": "The DFT code and UppASD 6.0.2"}, "notes": ["The spins are turned slightly, with all the electrons free to relax, and the energy is mapped on E = −Σ J e·e over pairs of unit vectors, so a positive J favours parallel spins.", "The Curie–Weiss temperature is much rougher than an ordering temperature, and can have the wrong sign where couplings compete.", "A coupling's neighbours are the number of such pairs that an atom of its first site has, on average.", "The remaining notes are on the crystal's structure and ground state.", "r²SCAN can give a metal moments that are too large, or that the real one lacks, and can choose the wrong order."], "caution": "Some of these results are doubtful; see the notes after them.", "structure": {"cell": {"a": 2.98, "b": 10.294, "c": 2.963}, "sites": [["Mn", "4i", 0, 0.1357, 0], ["Si", "2c", 0.5, 0, 0.5], ["B", "4j", 0, 0.295, 0.5]], "relaxed_in": "r²SCAN", "starting_structure": "a calculated one from the Open Quantum Materials Database"}, "values": {"neel_temperature_K": 1220, "mean_field_temperature_K": 1670, "curie_weiss_temperature_K": -44, "model_keeps_the_order": true, "magnon_bandwidth_meV": 651, "fastest_magnon_speed_km_per_s": 91, "slowest_magnon_speed_km_per_s": 50, "mean_spins_with_what_they_induce_μB": {"Mn": 2.31}, "chief_couplings": [{"pair": "Mn–Mn", "distance_Å": 2.79, "neighbours": 1, "spins": "parallel", "J_meV": 115.5}, {"pair": "Mn–Mn", "distance_Å": 2.79, "neighbours": 2, "spins": "parallel", "J_meV": 43.0}, {"pair": "Mn–Mn", "distance_Å": 2.96, "neighbours": 2, "spins": "opposed", "J_meV": 3.1}, {"pair": "Mn–Mn", "distance_Å": 2.98, "neighbours": 2, "spins": "parallel", "J_meV": 55.7}, {"pair": "Mn–Mn", "distance_Å": 4.07, "neighbours": 8, "spins": "75% opposed", "J_meV": {"from": -42.6, "to": -25.4}}, {"pair": "Mn–Mn", "distance_Å": 4.2, "neighbours": 4, "spins": "opposed", "J_meV": -32.0}, {"pair": "Mn–Mn", "distance_Å": 5.05, "neighbours": 2, "spins": "parallel", "J_meV": -10.4}, {"pair": "Mn–Mn", "distance_Å": 5.05, "neighbours": 4, "spins": "opposed", "J_meV": 8.0}, {"pair": "Mn–Mn", "distance_Å": 5.93, "neighbours": 2, "spins": "parallel", "J_meV": -6.4}, {"pair": "Mn–Mn", "distance_Å": 7.43, "neighbours": 8, "spins": "opposed", "J_meV": 3.7}]}, "ground_state": {"method": "r²SCAN", "program": "dft", "energy_above_hull_meV_per_atom": 77, "magnetic_order": "antiferromagnetic"}, "notes_on_the_results": {"notes": ["In this calculation it is a metal.", "All of one atom's couplings add up to: Mn +432 meV. In such a sum each counts as positive where it favours this order. The model fades them out between 12 and 24 Å, and each sum is of the faded ones, though the chief couplings are given whole. In the model, parallel spins lie 222 meV per spin above this order, with the structure held.", "In the model this order is stable against every small turn, so no spiral, canting or other order lies lower.", "Couplings that oppose this order cancel 43% of those that favour it. The Monte Carlo's figure is sensitive to errors in that share.", "The magnons are from linear spin-wave theory without anisotropy. The higher magnons would be broadened by the electrons' spin flips.", "The response is on a k-mesh of 1,152 points, with a smearing of 0.1 eV.", "A metal's distant couplings converge slowly. In our test on 142 metals of up to 16 atoms, by the force theorem, a k-mesh 1.5 times as fine, with the couplings faded out by 36 Å, changed the mean-field temperature by a median 1%. It changed those stiffnesses and magnon speeds that we would give as values by a median 3%, and one in ten by over 14%, and it reversed the order's stability against small turns in 9 of the metals."]}, "run_times": {"this_property": ["r²SCAN single point (10 atoms, 162 k-points, spin-polarised, light settings): 10 s on 4 vCPUs (AMD EPYC).", "r²SCAN single point with exchange couplings (10 atoms, 1,152 k-points, spin-polarised): 26 min on 4 vCPUs (Intel Xeon).", "UppASD, classical Heisenberg Monte Carlo temperature scan with the model's ground state and spin waves (4 spins and 5,150 couplings per cell, supercells of some thousands of spins): 7.8 min on 4 vCPUs (AMD EPYC).", "Together these used 2.3 vCPU-hours."]}}